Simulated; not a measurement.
{"subject": "A step of wet etching: the Si–B bond of SiH₂(OH)–BH₃⁻, attacked in water by water, helped by H₃PO₄, with 3 further water molecules", "context": "The cluster is a free molecule that stands for one site of boron-doped silicon, with no lattice to hold it. The etchant is met in hot phosphoric acid. Clusters and etchants are crossed systematically, so this needn't be a workable etch, and one step's rate isn't a film's etch rate.", "cluster_smiles": "O[SiH2:1][BH3-:2]", "etchant_smiles": "[OH2:3].OP(O)(O)=O", "numbered_atoms": "1 is the centre, 2 leaves it, and 3 or an atom like it attacks. Protons on N, O, S and halogens are free to move, so the names are of the starting forms.", "total_charge": -1, "method": {"search": "A learned potential (OrbMol-v2), with a correction for the solvent that we fitted to DFT, searched at random for the complexes, intermediates and saddles, with protons passing directly or by way of the other molecules. It kept only paths on which the named etchant breaks the named bond, though a water may bind the centre too, and which leave the cluster's other bonds whole. So an attack by another of the molecules, on another bond or on a capping group may be faster. Most of that search ran on a quicker network that we taught to copy the potential, which then refined the lowest. All structures are closed shells, so no path by way of radicals, or of the solid's own electrons and holes, was searched.", "structures_and_vibrations": "B3LYP-D4 in PySCF, in a C-PCM continuum of water with SMD's radii (but at least 2 Å for metals), then converged the lowest candidates, followed each saddle downhill to both its ends by relaxations in short steps, and gave the vibrations, by differences of its forces. Its basis is def2-SVP on H to F, and def2-TZVP on heavier atoms without the main groups' f functions, with diffuse functions on N, chalcogens and halogens. Every structure, vibration and energy here is from DFT or beyond. ", "energies": "Final energies are single points by PySCF, in the def2-TZVPD basis with density fitting, in SMD's continuum of water at 25 °C, with SMD18's radii for Br and I and at least 2 Å for each metal. Elements past Kr have def2's scalar-relativistic core potentials, and there is no other relativity, no spin–orbit coupling and no counterpoise correction. The second continuum is C-PCM, with 1.2 times the van der Waals radii (1.32 Å for H, and at least 2.4 Å for metals) and no surface tensions. The values in a vacuum are on the same structures. There most ions with two or more negative charges don't bind their last electrons, which only the basis holds in. CCSD(T) is a composite estimate of its basis limit in a vacuum, with ωB97M-V's solvation energy added: Hartree–Fock in quadruple zeta, MP2's correlation extrapolated from triple and quadruple zeta (both by PySCF), and Psi4's DLPNO-CCSD(T) less its local MP2 in triple zeta, with its normal cut-offs, but for a tight one on pairs and looser ones on triples. The bases are jun-cc-pV(n+d)Z for H, B to F and Al to Cl, cc-pwCVnZ for the d block, and aug-cc-pwCVnZ less its highest diffuse shell for the heavier p block, with core potentials from Cu on. The d block's outer cores and the heavier p block's d shells are correlated, and other cores are frozen. On 14 small reactions of ours, the local approximation was 0.014 eV (0.6% of their mean size) from canonical CCSD(T) on average, and at most 0.04 eV (3%), and bound every complex a little too weakly.", "charges_and_bond_orders": "Charges, Wiberg's bond orders (both in intrinsic atomic orbitals) and frontier levels are ωB97M-V's in SMD. Atoms are numbered by their lines in that point's own structure, and angles are in degrees.", "free_energies": "A free energy adds to each method's energy the zero-point and thermal terms of a rigid rotor and harmonic oscillator, with Grimme's free-rotor entropy for soft modes, at 1 mol/L. Each state is the lowest arrangement that was found for it, with no symmetry number or entropy of conformers, so values are for one bond. Changes of conformer and of hydrogen bonds, the moves of protons away from an intermediate's centre or within the reactants' and products' complexes, and a metal's uptake of water are all taken to be fast.", "barriers_and_rates": "The barrier is the largest rise in free energy along the path, from the separate reactants, their complex, or any intermediate that is reached before that rise's top. B3LYP-D4, with estimated thermal terms, judges which minima off the path are so reached. But where such a minimum seemed deep enough to raise the barrier, and its way in lay within about 30 kJ/mol of that top, ωB97M-V at 25 °C settles it for all methods. Every method's barrier is along the path that is lowest by ωB97M-V, which needn't be its own lowest. Rates are Eyring's, with no tunnelling or recrossing. The continuum is that of pure water at 25 °C at every temperature, which is a rough stand-in for a hot or concentrated bath, and its own entropy is counted in the energy. Bringing molecules together costs a gas's entropy here, so a barrier from the separate reactants probably grows too fast with temperature, by roughly 15 kJ/mol in 100 K, and these rates give no reliable activation energy."}, "known_errors": "These calculations missed their check against measurements, in every method. On 31 measured rates of molecules in water, ωB97M-V's barriers are 13 kJ/mol (17%) off on average, which is over a hundredfold in rate. It orders 49 of 53 clearly different pairs of molecules' rates rightly, but its differences are about as far off as the measured ones are large. Against 19 etch rates of Si, Ge and their compounds, each taken as one site's barrier, it's 27 kJ/mol (30%) off, and orders only 16 of 21 clear pairs rightly, so it doesn't predict selectivities. Its 22 activation energies are 30 kJ/mol (51%) too low on average. No molecule tested an oxidation, fluoride's attack on Si, or any bond of Si or Ge but Si–O, and nothing tested HfO₂, ZrO₂, a low-k film or any III–V compound but AlN. Water's own path also runs in such a bath, so a barrier above water's doesn't mean that this etchant slows the step. In our own tests, three new searches in place of the one, with an earlier and less thorough way of following them up, moved 102 barriers by 4 kJ/mol (6%) on average, 13 of them by over 10, and by at most 26. Converging and vibrating the structures again in a triple-zeta basis on every atom moved 21 smaller cases' barriers by 1.2 kJ/mol (1.4%) on average, and by at most 4. The forces leave out the grid's response. Adding it, on a finer grid, moved 34 structures' free energies by 0.3 kJ/mol on average (0.4% of a typical barrier), and by at most 3.", "separate_reactants": {"about": "The zero of every level is the cluster alone at 1 mol/L, and the etchant together with its waters at 1 mol/L, each in the continuum.", "cluster": {"centre": "Si2", "centre's_charge": 0.96, "centre's_neighbours": [{"atoms": "Si2–B1", "group": "BH₃, which leaves", "length_ang": 1.992, "bond_order": 1.02, "charge": -0.78}, {"atoms": "Si2–O3", "group": "OH", "length_ang": 1.71, "bond_order": 0.7, "charge": -0.94, "hydrogen_bonds_accepted": 0, "angle_from_the_leaving_atom": 115}, {"atoms": "Si2–H7", "group": "H", "length_ang": 1.504, "bond_order": 0.9, "charge": -0.21, "angle_from_the_leaving_atom": 117}, {"atoms": "Si2–H8", "group": "H", "length_ang": 1.509, "bond_order": 0.88, "charge": -0.23, "angle_from_the_leaving_atom": 115}], "highest_filled_eV": -8.628, "lowest_empty_eV": 1.025}, "etchant_with_its_waters": {"molecules": "H₃PO₄ + 4 H₂O", "highest_filled_eV": -11.133}}, "mechanism": "direct: no adduct of the new group was found to lie on the path", "lowest_path_found": [{"point": "the reactants' complex", "molecules": "H₃PO₄ + BSiH₆O⁻ + 4 H₂O", "free_energy_at_25_C_kJ_per_mol": {"ωB97M-V": 14.7, "PBE0-D3(BJ)": 7.5, "r²SCAN-D4": 6.6, "LC-ωPBE-D3(BJ)": 12.8, "ωB97M-V in C-PCM": 7.4}, "energy_without_thermal_terms_by_ωB97M-V_kJ_per_mol": -42.0, "centre": "Si2", "centre's_charge": 0.94, "centre's_neighbours": [{"atoms": "Si2–B3", "group": "BH₃, which leaves", "length_ang": 1.996, "bond_order": 1.02, "charge": -0.78}, {"atoms": "Si2–O1", "group": "OH", "length_ang": 1.706, "bond_order": 0.69, "charge": -0.9, "hydrogen_bonds_accepted": 1, "angle_from_the_leaving_atom": 115}, {"atoms": "Si2–H14", "group": "H", "length_ang": 1.508, "bond_order": 0.89, "charge": -0.22, "angle_from_the_leaving_atom": 115}, {"atoms": "Si2–H15", "group": "H", "length_ang": 1.502, "bond_order": 0.91, "charge": -0.2, "angle_from_the_leaving_atom": 116}]}, {"point": "saddle 1", "what": "Between the two ends of its descents, H22 moves from O7 to B3.", "unstable_mode_per_cm": "501i", "that_mode_mostly_changes": ["O7–H22", "B3–H22"], "free_energy_at_25_C_kJ_per_mol": {"ωB97M-V": 79.8, "PBE0-D3(BJ)": 64.7, "r²SCAN-D4": 59.8, "LC-ωPBE-D3(BJ)": 72.7, "ωB97M-V in C-PCM": 72.8}, "energy_without_thermal_terms_by_ωB97M-V_kJ_per_mol": 21.9, "centre": "Si2", "centre's_charge": 0.99, "centre's_neighbours": [{"atoms": "Si2–B3", "group": "BH₃, which leaves", "length_ang": 2.003, "bond_order": 0.95, "charge": -0.61}, {"atoms": "Si2–O1", "group": "OH", "length_ang": 1.684, "bond_order": 0.72, "charge": -0.9, "hydrogen_bonds_accepted": 1, "angle_from_the_leaving_atom": 118}, {"atoms": "Si2–H14", "group": "H", "length_ang": 1.493, "bond_order": 0.91, "charge": -0.18, "angle_from_the_leaving_atom": 108}, {"atoms": "Si2–H15", "group": "H", "length_ang": 1.496, "bond_order": 0.9, "charge": -0.2, "angle_from_the_leaving_atom": 114}], "other_changing_bonds": [{"atoms": "B3–H22", "length_ang": 1.57, "bond_order": 0.3}, {"atoms": "O7–H22", "length_ang": 1.442, "bond_order": 0.23}]}, {"point": "intermediate 1", "what": "an intermediate with the bond whole", "molecules": "H₂PO₄⁻ + BSiH₇O + 4 H₂O", "free_energy_at_25_C_kJ_per_mol": {"ωB97M-V": 15.6, "PBE0-D3(BJ)": 13.5, "r²SCAN-D4": 7.1, "LC-ωPBE-D3(BJ)": 16.4, "ωB97M-V in C-PCM": 16.6}, "energy_without_thermal_terms_by_ωB97M-V_kJ_per_mol": -49.4, "centre": "Si2", "centre's_charge": 1.25, "centre's_neighbours": [{"atoms": "Si2–B3", "group": "BH₄, which leaves", "length_ang": 2.219, "bond_order": 0.37, "charge": -0.34}, {"atoms": "Si2–O1", "group": "OH", "length_ang": 1.643, "bond_order": 0.78, "charge": -0.91, "hydrogen_bonds_accepted": 1, "angle_from_the_leaving_atom": 125}, {"atoms": "Si2–H14", "group": "H", "length_ang": 1.472, "bond_order": 0.88, "charge": -0.18, "angle_from_the_leaving_atom": 99}, {"atoms": "Si2–H15", "group": "H", "length_ang": 1.47, "bond_order": 0.91, "charge": -0.15, "angle_from_the_leaving_atom": 101}]}, {"point": "saddle 2", "what": "Between the two ends of its descents, Si2–O11 forms and Si2–B3 breaks.", "unstable_mode_per_cm": "72i", "that_mode_mostly_changes": ["Si2–O11"], "free_energy_at_25_C_kJ_per_mol": {"ωB97M-V": 24.4, "PBE0-D3(BJ)": 32.7, "r²SCAN-D4": 22.8, "LC-ωPBE-D3(BJ)": 31.5, "ωB97M-V in C-PCM": 19.0}, "energy_without_thermal_terms_by_ωB97M-V_kJ_per_mol": -38.2, "centre": "Si2", "centre's_charge": 1.24, "centre's_neighbours": [{"atoms": "Si2–B3", "group": "BH₄, which leaves", "length_ang": 2.399, "bond_order": 0.27, "charge": -0.34}, {"atoms": "Si2–O1", "group": "OH", "length_ang": 1.635, "bond_order": 0.81, "charge": -0.93, "hydrogen_bonds_accepted": 0, "angle_from_the_leaving_atom": 122}, {"atoms": "Si2–O11", "group": "OH₂", "length_ang": 2.616, "bond_order": 0.12, "charge": -0.78, "hydrogen_bonds_accepted": 0, "angle_from_the_leaving_atom": 152}, {"atoms": "Si2–H14", "group": "H", "length_ang": 1.462, "bond_order": 0.89, "charge": -0.17, "angle_from_the_leaving_atom": 92}, {"atoms": "Si2–H15", "group": "H", "length_ang": 1.463, "bond_order": 0.91, "charge": -0.15, "angle_from_the_leaving_atom": 92}]}, {"point": "the products' complex", "molecules": "H₃PO₄ + SiH₄O₂ + BH₄⁻ + 3 H₂O", "free_energy_at_25_C_kJ_per_mol": {"ωB97M-V": -66.2, "PBE0-D3(BJ)": -57.4, "r²SCAN-D4": -72.6, "LC-ωPBE-D3(BJ)": -56.4, "ωB97M-V in C-PCM": -72.9}, "energy_without_thermal_terms_by_ωB97M-V_kJ_per_mol": -125.6, "centre": "Si2", "centre's_charge": 1.4, "centre's_neighbours": [{"atoms": "Si2–B3", "group": "BH₄, which leaves", "length_ang": 5.727, "bond_order": 0, "charge": -0.57}, {"atoms": "Si2–O1", "group": "OH", "length_ang": 1.639, "bond_order": 0.79, "charge": -0.94, "hydrogen_bonds_accepted": 0}, {"atoms": "Si2–O11", "group": "OH", "length_ang": 1.657, "bond_order": 0.74, "charge": -0.9, "hydrogen_bonds_accepted": 1}, {"atoms": "Si2–H14", "group": "H", "length_ang": 1.482, "bond_order": 0.86, "charge": -0.22}, {"atoms": "Si2–H15", "group": "H", "length_ang": 1.481, "bond_order": 0.87, "charge": -0.21}]}], "barrier": {"at_25_C_kJ_per_mol": {"ωB97M-V": 79.8, "PBE0-D3(BJ)": 64.7, "r²SCAN-D4": 59.8, "LC-ωPBE-D3(BJ)": 72.7, "ωB97M-V in C-PCM": 72.8}, "range_over_the_methods_kJ_per_mol": 20.0, "that_range_as_percent_of_ωB97M-V's_barrier": 25, "by_ωB97M-V_it_runs": "from the separate reactants to saddle 1", "its_parts_by_ωB97M-V_kJ_per_mol": {"energy_in_a_vacuum": -112.4, "the_continuum": 134.3, "zero_point_energy": 5.6, "thermal_enthalpy": -2.6, "minus_T_times_entropy": 54.9}, "the_same_rise_by_the_structures'_B3LYP-D4_kJ_per_mol": 59.0}, "rates": [{"celsius": 25, "barrier_by_ωB97M-V_kJ_per_mol": 79.8, "log10_of_the_rate_per_second_with_1_mol_per_L_of_etchant": {"ωB97M-V": -1.2, "PBE0-D3(BJ)": 1.5, "r²SCAN-D4": 2.3, "LC-ωPBE-D3(BJ)": 0.1, "ωB97M-V in C-PCM": 0.0}, "log10_of_the_dilute_rate_constant_from_the_separate_reactants_by_ωB97M-V_L_per_mol_s": -1.2}, {"celsius": 80, "barrier_by_ωB97M-V_kJ_per_mol": 90.3, "log10_of_the_rate_per_second_with_1_mol_per_L_of_etchant": {"ωB97M-V": -0.5, "PBE0-D3(BJ)": 1.7, "r²SCAN-D4": 2.5, "LC-ωPBE-D3(BJ)": 0.6, "ωB97M-V in C-PCM": 0.6}}, {"celsius": 160, "barrier_by_ωB97M-V_kJ_per_mol": 105.5, "log10_of_the_rate_per_second_with_1_mol_per_L_of_etchant": {"ωB97M-V": 0.2, "PBE0-D3(BJ)": 2.0, "r²SCAN-D4": 2.6, "LC-ωPBE-D3(BJ)": 1.1, "ωB97M-V in C-PCM": 1.1}}], "net_reaction": {"about": "That bond's reaction with the neutral reagent, between separate molecules in the continuum with no explicit water, each at 1 mol/L but for water, which is pure. Against eight measured equilibria, ωB97M-V's net reactions are 28 kJ/mol (109%) too favourable for the four in which HF replaces a borate's OH, and 6 (47%) off on average for the rest.", "smiles": "O + [BH3-][SiH2]O >> O[SiH2]O + [BH4-]", "free_energy_at_25_C_kJ_per_mol": {"ωB97M-V": -101.6, "PBE0-D3(BJ)": -87.7, "r²SCAN-D4": -99.8, "LC-ωPBE-D3(BJ)": -93.5, "CCSD(T)": -99.8, "ωB97M-V in C-PCM": -100.9}, "energy_without_thermal_terms_by_ωB97M-V_kJ_per_mol": -90.1}, "other_saddles_or_held_points": {"about": "These are the structures' own B3LYP-D4 energies, with no thermal terms, above the reactants' complex. None is on the paths above.", "list": [{"between": ["intermediate 1", "an adduct"], "is_a_saddle": true, "energy_kJ_per_mol": 6.5, "changing_bonds_ang": ["Si–O 2.55"]}, {"between": ["an adduct", "an adduct"], "is_a_saddle": true, "energy_kJ_per_mol": 10.1, "changing_bonds_ang": ["O–H 1.25", "O–H 1.17"]}, {"between": ["the products' complex", "an adduct"], "is_a_saddle": true, "energy_kJ_per_mol": 13.6, "changing_bonds_ang": ["Si–B 2.55", "O–H 1.45", "O–H 1.05"]}]}, "starts_in_the_search": 9396, "series": ["SiH₂(OH) bound to a dopant, in which what changes is the group that leaves", "SiH₂(OH)–BH₃⁻ with each etchant"], "structures_ang": {"the separate cluster": ["B 1.036 -0.661 -0.185", "Si -0.645 0.398 -0.329", "O -1.423 0.702 1.164", "H 1.518 -0.784 -1.320", "H 0.787 -1.776 0.290", "H 1.832 -0.053 0.545", "H -1.763 -0.203 -1.136", "H -0.500 1.759 -0.964", "H -0.841 0.617 1.934"], "the reactants' complex": ["O 0.882 -1.866 -0.320", "Si 0.177 -2.419 1.132", "B -0.672 -0.993 2.240", "O 3.352 -0.784 -0.294", "O 0.929 2.511 -1.506", "P -0.119 1.648 -0.748", "O 0.469 1.540 0.717", "O -1.368 2.586 -0.727", "O -0.394 0.302 -1.339", "O 3.292 1.572 -1.589", "O -2.871 -0.861 -1.225", "O -3.608 1.498 -0.122", "H 0.407 -1.101 -0.727", "H -0.751 -3.535 0.724", "H 1.325 -3.158 1.759", "H -1.139 -1.495 3.266", "H 0.191 -0.167 2.572", "H -1.565 -0.440 1.594", "H 3.957 -1.419 -0.704", "H 2.461 -1.228 -0.298", "H 1.892 2.131 -1.532", "H 0.122 0.808 1.294", "H -2.264 2.156 -0.460", "H 3.907 2.150 -1.111", "H 3.327 0.695 -1.111", "H -2.831 -1.594 -0.591", "H -1.947 -0.519 -1.280", "H -3.464 0.572 -0.457", "H -3.698 1.412 0.840"], "saddle 1": ["O 0.407 -2.199 -0.244", "Si 0.204 -2.650 1.366", "B -1.127 -1.636 2.467", "O -1.711 -1.668 -1.872", "O 1.921 2.379 0.672", "P 0.912 1.173 0.515", "O 0.887 0.446 1.847", "O -0.474 1.902 0.245", "O 1.269 0.292 -0.662", "O 1.602 1.506 -3.045", "O 2.367 3.661 -1.569", "O -2.489 0.287 -0.137", "H 0.781 -1.291 -0.409", "H -0.264 -4.064 1.255", "H 1.564 -2.725 1.984", "H -1.141 -2.162 3.569", "H -0.998 -0.410 2.836", "H -2.221 -1.597 1.928", "H -2.336 -2.407 -1.916", "H -0.966 -1.988 -1.304", "H 2.095 2.904 -0.177", "H -0.223 -0.367 2.277", "H -1.249 1.272 0.070", "H 1.430 0.997 -2.209", "H 0.736 1.591 -3.472", "H 2.068 2.970 -2.216", "H 1.752 4.402 -1.680", "H -2.537 -0.216 0.695", "H -2.259 -0.401 -0.814"], "intermediate 1": ["O 0.980 -1.530 -0.313", "Si 0.610 -1.335 -1.902", "B 1.669 0.026 -3.298", "O -2.349 1.324 -0.746", "O -0.377 1.297 2.957", "P 1.049 0.619 2.685", "O 0.924 -0.876 3.244", "O 2.062 1.344 3.505", "O 1.277 0.555 1.182", "O 0.182 2.284 -0.567", "O -2.350 0.077 1.629", "O -0.816 -2.234 1.746", "H -1.419 1.678 -0.750", "H -0.751 -0.793 -2.047", "H 0.863 -2.644 -2.522", "H 1.335 1.190 -3.308", "H 0.786 -0.689 -3.770", "H 2.758 -0.290 -3.724", "H -2.378 0.689 -1.478", "H 1.095 -0.720 0.287", "H -1.138 0.869 2.468", "H 0.280 -1.445 2.724", "H 0.690 2.181 -1.386", "H 0.620 1.680 0.089", "H -3.234 0.123 2.022", "H 1.797 -0.207 -2.039", "H -2.419 0.512 0.733", "H -0.284 -2.189 0.924", "H -1.462 -1.496 1.655"], "saddle 2": ["O -0.377 -2.000 1.121", "Si -0.436 -2.250 -0.493", "B 1.478 -2.966 -1.749", "O 0.421 4.272 -0.042", "O 1.536 0.788 -0.054", "P 1.319 1.106 1.493", "O 1.491 2.563 1.792", "O 2.568 0.346 2.159", "O 0.026 0.464 1.957", "O -2.202 1.012 0.501", "O -2.937 -1.504 -0.320", "O -0.395 1.993 -1.395", "H -0.211 -1.070 1.460", "H -0.576 -1.048 -1.313", "H -1.142 -3.499 -0.780", "H 1.854 -4.109 -1.568", "H 2.329 -2.138 -2.015", "H 0.502 -2.896 -2.482", "H 0.856 3.705 0.645", "H 1.145 4.753 -0.470", "H 0.815 1.191 -0.637", "H 1.156 -2.608 -0.546", "H 2.508 -0.624 2.120", "H -1.438 0.866 1.118", "H -2.795 1.631 0.953", "H -1.150 1.698 -0.838", "H -3.378 -1.974 0.404", "H -0.169 2.887 -1.040", "H -2.798 -0.588 0.021"], "the products' complex": ["O -1.338 -1.829 0.762", "Si -2.501 -1.487 -0.341", "B 2.956 -3.054 0.412", "O -0.483 3.387 -0.169", "O 1.120 0.224 -1.253", "P 1.489 0.596 0.229", "O 1.710 2.142 0.317", "O 2.939 0.047 0.436", "O 0.490 0.080 1.217", "O -1.766 1.624 1.553", "O -2.750 0.146 -0.469", "O -1.023 1.439 -2.111", "H -0.593 -1.184 0.885", "H -2.138 -1.926 -1.709", "H -3.723 -2.187 0.115", "H 3.623 -2.868 -0.613", "H 3.296 -2.231 1.287", "H 1.752 -2.918 0.166", "H 0.862 2.700 0.139", "H -0.730 2.909 -0.990", "H 0.287 0.669 -1.627", "H 3.182 -4.178 0.876", "H 3.017 -0.927 0.672", "H -0.940 1.087 1.618", "H -2.131 1.679 2.450", "H -1.053 2.969 0.515", "H -2.558 0.706 0.331", "H -1.233 1.412 -3.057", "H -1.761 0.975 -1.640"]}, "run_times": ["search by a learned potential (OrbMol-v2) plus a model of solvation (29 atoms): 790 s on 32 vCPUs (AMD EPYC).", "convergence of saddles, with the descents to their ends, by B3LYP-D4 in C-PCM water, in PySCF, 4 runs (29 atoms): 713 to 1,685 s each on 8 vCPUs (AMD EPYC).", "relaxation of the lowest candidates by B3LYP-D4 in C-PCM water, in PySCF, 6 runs (20 to 29 atoms): 182 to 586 s each on 8 vCPUs (AMD EPYC).", "vibrations by B3LYP-D4 in C-PCM water, in PySCF, 7 runs (29 atoms): 525 to 1,243 s each on 32 vCPUs (AMD EPYC, Intel Xeon).", "def2-TZVPD single points in PySCF, in four functionals in SMD water, and in ωB97M-V also in C-PCM and a vacuum, 9 runs (29 atoms): 569 to 671 s each on 8 vCPUs (AMD EPYC, Intel Xeon).", "search by a learned potential (OrbMol-v2) plus a model of solvation, 4 runs (3 to 9 atoms): 10 to 135 s each on 4 vCPUs (AMD EPYC, Intel Xeon).", "relaxation of the lowest candidates by B3LYP-D4 in C-PCM water, in PySCF, 4 runs (3 to 9 atoms): 14 to 40 s each on 4 vCPUs (AMD EPYC).", "vibrations by B3LYP-D4 in C-PCM water, in PySCF, 4 runs (3 to 9 atoms): 7 to 77 s each on 4 vCPUs (AMD EPYC).", "search by a learned potential (OrbMol-v2) plus a model of solvation (20 atoms): 636 s on 16 vCPUs (Intel Xeon).", "vibrations by B3LYP-D4 in C-PCM water, in PySCF (20 atoms): 343 s on 16 vCPUs (AMD EPYC).", "def2-TZVPD single points in PySCF, in four functionals in SMD water, and in ωB97M-V also in C-PCM and a vacuum, 5 runs (3 to 20 atoms): 18 to 464 s each on 4 vCPUs (AMD EPYC, Intel Xeon)."]}